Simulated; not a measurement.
{"formula": "C17H19ClN2Ti", "space_group": "P-1", "property": "refractive index and optical absorption", "method": {"name": "r²SCAN+rVV10 by independent particles, moved to HSE06's gap, without excitons, local fields, phonons or spin–orbit coupling", "program": "dft", "known_error": "In our tests on three crystals of molecules or rare-gas atoms the refractive index was 6 to 9% too high, partly because their relaxed cells are denser than the measured ones."}, "notes": ["The onsets rest on HSE06's gap, which is too narrow in such crystals, and leave out excitons, which lower a real edge and so take back much of that error, or reverse it. In our two tests, that gap lay 0.3 and 0.4 eV above the measured edge of absorption."], "caution": "The crystal's structure or ground state is in some doubt; see the notes after the results.", "structure": {"cell": {"a": 8.325, "b": 9.892, "c": 10.166, "alpha": 98.31, "beta": 92.7, "gamma": 112.61}, "sites": [["N", "2i", 0.1078, 0.0741, 0.4201], ["N", "2i", 0.3428, 0.5987, 0.0163], ["H", "2i", -0.0608, 0.4394, 0.1824], ["H", "2i", -0.0211, 0.4988, 0.646], ["H", "2i", 0.0462, 0.7301, 0.0047], ["H", "2i", 0.0728, 0.2672, 0.2785], ["H", "2i", 0.086, 0.9993, 0.891], ["H", "2i", 0.1434, 0.5891, 0.2305], ["H", "2i", 0.2114, 0.798, 0.1396], ["H", "2i", 0.1222, 0.9182, 0.0842], ["H", "2i", 0.3152, 0.0977, 0.9074], ["H", "2i", 0.2532, 0.5681, 0.5862], ["H", "2i", 0.2722, 0.3888, 0.1173], ["H", "2i", 0.2065, -0.0283, 0.759], ["H", "2i", 0.2873, 0.4336, 0.4711], ["H", "2i", 0.3951, 0.0332, 0.3615], ["H", "2i", 0.449, 0.5399, 0.6041], ["H", "2i", 0.4907, 0.2933, 0.5633], ["H", "2i", 0.4065, 0.8472, 0.7989], ["H", "2i", 0.4212, 0.1224, 0.621], ["H", "2i", 0.4482, 0.711, 0.2692], ["Ti", "2i", 0.0094, 0.137, 0.5731], ["C", "2i", 0.0117, 0.5379, 0.2588], ["C", "2i", 0.0477, 0.2399, 0.8065], ["C", "2i", 0.0809, 0.3593, 0.7344], ["C", "2i", 0.0907, 0.8051, 0.1015], ["C", "2i", 0.1743, 0.1785, 0.7803], ["C", "2i", 0.1869, 0.2427, 0.2604], ["C", "2i", 0.1959, 0.055, 0.8373], ["C", "2i", 0.2192, 0.1411, 0.3307], ["C", "2i", 0.2288, 0.3725, 0.6648], ["C", "2i", 0.2868, 0.2608, 0.6925], ["C", "2i", 0.3078, 0.4837, 0.5769], ["C", "2i", 0.2968, 0.3097, 0.1701], ["C", "2i", 0.3678, 0.1098, 0.307], ["C", "2i", 0.4453, 0.2399, 0.6487], ["C", "2i", 0.4442, 0.2771, 0.148], ["C", "2i", 0.4395, 0.6531, 0.9424], ["C", "2i", 0.4785, 0.1765, 0.2171], ["Cl", "2i", 0.2054, 0.8013, 0.5178]], "relaxed_in": "r²SCAN+rVV10", "starting_structure": "a measured one from the Crystallography Open Database"}, "values": {"refractive_index_at_long_wavelengths": 1.86, "electronic_permittivity": 3.47, "refractive_index_at_589_nm": 1.95, "refractive_index_at_589_nm_by_polarisation": {"at 51° from c": 1.78, "at 16° from b": 1.92, "at 39° from c": 2.14}, "birefringence_at_long_wavelengths": 0.303, "birefringence_at_589_nm": 0.366, "abbe_number": null, "onset_of_direct_absorption_at_1_per_μm_eV": 2.76, "onset_above_band_gap_eV": 0.23, "onset_of_direct_absorption_at_10_per_μm_eV": 3.31, "direct_absorption_at_589_nm_per_μm": 0, "efficiency_of_an_ideal_solar_cell_0.5_μm_thick_by_direct_absorption_percent": 4.7}, "ground_state": {"method": "r²SCAN+rVV10", "program": "dft", "energy_above_hull_meV_per_atom": 161, "magnetic_order": "none"}, "notes_on_the_results": {"notes": ["Every transition is moved up by 0.91 eV, which makes the least direct gap 2.54 eV, as in HSE06. That is also its band gap, to within 0.02 eV.", "The transition across r²SCAN+rVV10's least direct gap, at Γ, is forbidden or nearly so: its Kane energy 2|p|²/m is under 0.01 eV. The first transition at that point whose mean Kane energy is 1 eV or more lies 1.75 eV higher.", "Some polarisation reaches 1 per μm at 2.74 eV, and each has done so by 3.75 eV. But they don't all reach it at once until 3.97 eV.", "Up to 10 eV, the mean ε₂, smoothed by 0.1 eV, has 9 peaks, of which the lowest in energy and the most prominent are 1.9 at 3.4 eV, 4.4 at 4.2 eV, 3.1 at 5.4 eV and 3.2 at 6.4 eV.", "The mean index rises by 0.0906 from 656 to 486 nm, for an Abbe number of 10.5, which doesn't count, since the crystal absorbs at or near those wavelengths.", "Sunlight (AM1.5G) offers 5.9 mA/cm² above the band gap of 2.52 eV, of which a film 500 nm thick on a mirror, with no reflection at its front, absorbs 2.3. With only the radiative loss of a perfect absorber with that gap, a film's efficiency would be 4.7%.", "The remaining notes are on the crystal's structure and ground state.", "In our tests on crystals of molecules, so narrow a gap in r²SCAN+rVV10 was typically 25 to 40% narrower than HSE06's."]}, "run_times": {"this_property": ["HSE06 single point with band energies (80 atoms, 12 k-points, bands at 6 k-points): 41 s on 32 vCPUs (Intel Xeon).", "r²SCAN+rVV10 single point with independent-particle optics (80 atoms, 36 k-points, 314 bands, k·p interpolation between the k-points): 75 s on 16 vCPUs (Intel Xeon).", "r²SCAN+rVV10 single point with independent-particle optics (80 atoms, 36 k-points, 1 k-point for the optics, 112 empty bands): 56 s on 16 vCPUs (Intel Xeon).", "Together these used 57 vCPU-minutes."]}}